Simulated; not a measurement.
{"formula": "Ca2La3N4", "space_group": "C2/m", "property": "magnetic ground state among collinear orders", "method": {"name": "r²SCAN", "program": "dft", "known_error": "On insulators without a U in our tests, it told rightly whether a magnet has a net moment or is an antiferromagnet in 124 of 135, missed measured ordered moments by 0.4 μB on average, and gave an order to 9 of 22 that really have none. Its competing phases and elements may have used any of our builds. Put on one zero, their energies agreed within 0.13 meV per atom in nine of ten, but about one magnetic run in fifty ended in another state."}, "notes": ["The moments are spins alone, and a site's is that within a sphere whose radius is about 0.4 of its atom's shortest bond.", "A label such as La2 counts that element's sites, in the structure's order."], "caution": "Some of these results are doubtful; see the notes after them.", "structure": {"cell": {"a": 12.463, "b": 3.716, "c": 9.128, "beta": 121.96}, "sites": [["Ca", "4i", 0.3793, 0, 0.6129], ["La", "2a", 0, 0, 0], ["La", "4i", 0.1994, 0, 0.8007], ["N", "4i", 0.2062, 0, 0.3], ["N", "4i", 0.3919, 0, 0.0876]], "relaxed_in": "r²SCAN", "starting_structure": "a calculated one from the Alexandria database"}, "values": {"magnetic_order": "antiferromagnetic", "kind_of_order_is_decided_in_this_method": true, "net_moment_μB_per_formula_unit": 0.0, "site_moments_μB": {"La2": [0.03, -0.03], "N2": [0.01, -0.01]}, "list_of_orders": [{"order": "spins opposed in half of the La2–La2 pairs at 3.66 Å and none at 6.36 Å", "energy_meV_per_magnetic_atom": -24}, {"order": "the ground state's order (spins opposed in half of the La2–La2 pairs at 3.66 Å and all at 6.36 Å)", "energy_meV_per_magnetic_atom": -24}, {"order": "spins opposed in all of the Ca–Ca pairs at 3.32 Å, all of the La2–La2 pairs at 3.66 Å, all of the Ca–La2 pairs at 5.09 Å, all at 5.13 Å and none of the La2–La2 pairs at 6.36 Å", "energy_meV_per_magnetic_atom": -5.7}, {"order": "parallel spins", "energy_meV_per_magnetic_atom": 0}]}, "ground_state": {"method": "r²SCAN", "program": "dft", "energy_above_hull_meV_per_atom": 19}, "notes_on_the_results": {"notes": ["By their coarse meshes of k-points, the list's energies can be several meV off.", "Spins are opposed in half of the La2–La2 pairs at 3.66 Å and in all at 3.72 Å. Each spin is spread over several atoms or lies between them. The spin density's absolute value adds up to 0.75 μB per formula unit, and the moments within atomic spheres, without their signs, to 0.08. The state that counts as parallel spins has a net moment of 0.96 μB per formula unit.", "This is the lowest state found from 12 collinear starts. The list's distances and energies, per magnetic atom, are from rougher runs with fewer k-points, on the structure relaxed from parallel spins. With the two compared states relaxed and with the full k-points, this state lies 26 meV per magnetic atom below parallel spins. Most of the moment lies outside the spheres of the atoms that count as magnetic, so these energies aren't couplings between those atoms' spins. The list leaves out the starts that lost their opposed spins, or that were compared only on other k-points, and some higher states. With the full k-points, the start that is lowest in the list ends 0.2 meV per magnetic atom above this order, before either is relaxed. The atoms that count as magnetic here are 2/3 of the La."]}}